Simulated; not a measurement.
{"compound": "HgI2", "formula": "HgI2", "g_per_mol": 454.4, "ligands_with_charges_guessed_from_their_bond_lengths": {"I": "[I-]"}, "crystal": "The start is a measured structure (Turner and Harmon, 1989, Physical Review, Serie 3. B - Condensed Matter (18,1978-) 40 10516; COD 1541068). As it's used here, it's in P4_2/nmc and is made of endless layers, with 2 HgI2 in a primitive cell.", "method": "Plane-wave PAW DFT in VASP 6.6.1, at 520 eV, without spin–orbit coupling. rev-vdW-DF2 relaxed the crystal, with its cell and in its starting symmetry unless a mode at Γ proved clearly unstable, and the free molecule. r²SCAN-D4, r²SCAN+rVV10 and, in all but the dearest crystals, PBE0-D4 are single points on those structures. The compound is taken to stay this crystal and to evaporate whole: melting, other crystal forms, the loss of a ligand and decomposition weren't calculated, so a value doesn't show that it can be sublimed. Each molecule is in a cube that keeps it over 9 Å from its images, with a dipole correction. The crystal's k-mesh is 4×4×2 for its energies, in a primitive cell of 4.4×4.4×12.5 Å. PBE0's exact exchange is cut off at 7 Å in both phases. No other size of molecule was tried in the vapour. Every method shares rev-vdW-DF2's harmonic vibrations. The crystal has no thermal expansion or disorder, which overstates the entropy of sublimation and the pressure. The gas is ideal, with one conformer and any mirror image. Above its melting point the real pressure is the liquid's, which is lower. The vibrations come from finite differences, of 0.007 Å in the gas and 0.007 Å in the crystal, in a cell of 48 atoms at one k-point, with Phonopy and no dipole–dipole correction. Imaginary modes count as real, and none as under 8 cm⁻¹.", "known_errors": ["In a check against measurements, rev-vdW-DF2 met our marks for enthalpies and temperatures, but missed our mark for changes between like compounds. They're mostly halides, carbonyls, cyclopentadienyls and β-diketonates, with no amide or alkoxide. Some vibrations, single points and gases' shapes were redone after its first scores.", "On 69 measured crystals the enthalpy's mean error was 13% in rev-vdW-DF2, 13% in r²SCAN-D4, 19% in r²SCAN+rVV10 and 11% in PBE0-D4, with biases of +8%, +3%, +17% and +3%. Part of that is the measurements', as two of one compound differ by 13% on average, in the 39 that have several. In rev-vdW-DF2 the change between 92 like pairs was off by 14 kJ/mol (81% of its mean size), with the right sign in 40 of the 53 changes of 10 kJ/mol or more.", "On 29, the kelvins at which a measured pressure is reached were off by 8%, 12%, 8% and 12%, in that order of methods, and the pressures by a mean 1.0, 1.6, 1.0 and 1.7 powers of ten. For the 16 metal-organics, hypothetical packings included, log10 of the calculated pressure over the measured one averaged +1.2, +1.9, +0.1 and +2.4, and 9 M(acac)3's entropies of sublimation were 12 to 20% too high, which r²SCAN+rVV10's high enthalpies offset.", "Hypothetical packings were off by 24% in 25 enthalpies and 15% in 6 temperatures, in rev-vdW-DF2. The worst temperature, ZrBr4's, was off by -44%.", "A second DFT program, our DFT code, repeated 44 early crystals' static energies on the same structures. It differed by a mean 1.5% in r²SCAN+rVV10, but was always lower in rev-vdW-DF2: by 4 to 7% for compounds with carbon, and by up to 18% for halides.", "In small crystals, 680 eV (six tested) or finer grids (five) moved the static energies by 0.6% at most. Another 3 Å on the least vacuum and the mesh's least repeat (eleven) moved them by up to 0.3%, or 2% in SbI3. A larger cell for the vibrations moved six crystals' entropies by up to 1.6%, and their lowest optical modes by up to 7%, but in 39 whose first cell had forces of over 0.04 eV/Å it moved the entropy by up to 6%, and in 17 of those a low mode by 10 to 58%. ", "For a random 30 early molecules of over 35 atoms, a longer search of the gas's shapes, from another seed, gained at most 0.6 kJ/mol (0.3% of the static energy). "], "spin": {"net_unpaired_electrons": "0", "about": "No other spin of the crystal's own molecule was calculated."}, "sublimation": [{"change": "HgI2, crystal → HgI2, gas", "static_energy_kJ_per_mol": {"rev-vdW-DF2": 89.5, "r²SCAN-D4": 79.0, "r²SCAN+rVV10": 90.4, "PBE0-D4": 101.1, "range": "22.1 kJ/mol, 25% of their mean size"}, "enthalpy_at_298_K_kJ_per_mol": {"rev-vdW-DF2": 85.8, "r²SCAN-D4": 75.4, "r²SCAN+rVV10": 86.8, "PBE0-D4": 97.4, "range": "22.0 kJ/mol, 25% of their mean size"}, "entropy_at_298_K_and_1_bar_J_per_mol_K": 153, "zero_point_change_kJ_per_mol": -0.9}, {"change": "2 HgI2, crystal → Hg2I4 (the dimer), gas", "static_energy_kJ_per_mol": {"rev-vdW-DF2": 153.2, "r²SCAN-D4": 130.9, "r²SCAN+rVV10": 149.9, "PBE0-D4": 171.8, "range": "40.9 kJ/mol, 27% of their mean size"}, "enthalpy_at_298_K_kJ_per_mol": {"rev-vdW-DF2": 148.1, "r²SCAN-D4": 125.9, "r²SCAN+rVV10": 144.8, "PBE0-D4": 166.8, "range": "40.9 kJ/mol, 28% of their mean size"}, "entropy_at_298_K_and_1_bar_J_per_mol_K": 215, "zero_point_change_kJ_per_mol": -1.3}], "vapour_pressure_over_the_crystal": {"°C": [25, 100, 150, 200], "log10_Pa": {"rev-vdW-DF2": [-2.0, 1.0, 2.4, 3.5], "r²SCAN-D4": [-0.2, 2.4, 3.7, 4.6], "r²SCAN+rVV10": [-2.2, 0.8, 2.3, 3.4], "PBE0-D4": [-4.1, -0.7, 0.9, 2.2], "range": [3.9, 3.1, 2.8, 2.4]}, "K_at_which_it_is_133_Pa_(1_Torr)": {"rev-vdW-DF2": 413, "r²SCAN-D4": 362, "r²SCAN+rVV10": 418, "PBE0-D4": 471, "range": "109 K, 26% of their mean size"}, "share_of_the_molecules_there": {"HgI2": {"rev-vdW-DF2": 1.0, "r²SCAN-D4": 1.0, "r²SCAN+rVV10": 1.0, "PBE0-D4": 1.0}, "Hg2I4 (the dimer)": {"rev-vdW-DF2": 2.3e-05, "r²SCAN-D4": 9e-05, "r²SCAN+rVV10": 9.3e-05, "PBE0-D4": 3.3e-05}}}, "parts_of_the_first_static_energy_kJ_per_mol": {"the_D4_term_of_r²SCAN-D4": 30.3, "the_D4_term_of_PBE0-D4": 78.6}, "in_rev-vdW-DF2": {"crystal": {"density_g_per_cm3": 6.18, "lowest_optical_modes_at_Γ_cm-1": "14 14 18 18 28 30 30 95 95 98 104 105", "space_group": "P4_2/nmc", "hall_symbol": "P 4n 2n -1n", "cell_Å_and_degrees": [4.417, 4.417, 12.515, 90.0, 90.0, 90.0], "fractional_sites": "Hg 0.0000 0.0000 0.0000; I 0.0000 0.5000 0.1436"}, "gas": {"HgI2": {"search": "The learned potential OrbMol-v2 relaxed 16 shaken starts, with its groups turned and its ligands swung about the metal. DFT relaxed the shape that it has in the crystal's start, and the potential's lowest. They ended within 0.3 kJ/mol.", "net_unpaired_electrons": 0, "ligand_atoms_at_bonding_distance": "Hg has 2 I", "dipole_D": 0.0, "symmetry_within_0.3_Å": {"symmetry_number": 2}, "lowest_modes_cm-1": "49 49 147 220", "structure_Å": "Hg 0.000 0.000 0.000; I 1.406 1.557 1.536; I -1.406 -1.557 -1.536"}, "Hg2I4 (the dimer)": {"search": "The learned potential OrbMol-v2 relaxed 32 shaken starts, with its groups turned and its ligands swung about the metal. DFT relaxed the shape that it has in the crystal's start.", "net_unpaired_electrons": 0, "ligand_atoms_at_bonding_distance": "Hg has 2 I; Hg has 3 I", "dipole_D": 0.0, "symmetry_within_0.3_Å": {"symmetry_number": 2}, "lowest_modes_cm-1": "7 25 27 30 46 50 52 57 139 141 209 209", "structure_Å": "Hg -1.491 -1.310 -0.741; Hg 1.491 1.310 0.741; I -1.824 -2.859 -2.816; I 1.824 2.859 2.816; I 1.579 -0.108 -1.488; I -1.579 0.108 1.488"}}}, "doubts": ["Some of these results are doubtful; see the notes after them."], "notes_on_the_results": {"doubts": ["The relaxed volume is unusually far from the measured one."]}, "run_times": ["rev-vdW-DF2 relaxation of a crystal and its cell in VASP (6 atoms): 32 s on 16 vCPUs (Intel Xeon).", "rev-vdW-DF2 force constants of a crystal by finite differences in VASP (48 atoms): 509 s on 16 vCPUs (Intel Xeon).", "phonons and free energies from the force constants, in Phonopy (6 atoms): 2 s on 4 vCPUs (Intel Xeon).", "single points on a crystal, up to r²SCAN+rVV10, in VASP (6 atoms): 40 s on 16 vCPUs (AMD EPYC).", "single points on a crystal, up to PBE0, in VASP (6 atoms): 122 s on 16 vCPUs (Intel Xeon).", "a search of a molecule's shapes, with the learned potential OrbMol-v2, 2 runs (3 to 6 atoms): 13 to 20 s each on 8 vCPUs (Intel Xeon).", "rev-vdW-DF2 relaxation of a molecule in VASP, 3 runs (3 to 6 atoms): 79 to 411 s each on 16 vCPUs (AMD EPYC, Intel Xeon).", "rev-vdW-DF2 force constants of a molecule by finite differences in VASP, 2 runs (3 to 6 atoms): 476 to 559 s each on 16 vCPUs (AMD EPYC).", "single points on a molecule, up to r²SCAN+rVV10, in VASP, 2 runs (3 to 6 atoms): 133 to 173 s each on 16 vCPUs (Intel Xeon).", "single points on a molecule, up to PBE0, in VASP, 2 runs (3 to 6 atoms): 73 to 108 s each on 16 vCPUs (AMD EPYC)."]}